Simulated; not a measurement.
{"formula": "MnIrSn", "space_group": "F-43m", "property": "relaxed structure and ground state", "method": {"name": "vdW-DF3-opt2", "program": "VASP 6.6.1", "in_general": "The crystal is relaxed with density functional theory in VASP, a plane-wave PAW code, using vdW-DF3-opt2, a nonlocal van der Waals functional, with spin. DFT starts from a learned potential's guess (PET-MAD or PET-OMat) where that lies near the starting structure, and from the starting structure too where the guess goes far. A few collinear magnetic orders are tried wherever a moment survives, and the relaxation keeps the starting symmetry unless such an order lowers it. All this is at 0 K, for perfectly ordered crystals, without zero-point energy, spin–orbit coupling or a Hubbard U. VASP gives the energies, forces and stresses, and our own optimiser moves the atoms and the cell, with the stress corrected for the finite cutoff.", "caveats": ["This functional's exchange is a GGA's, which makes a magnetic insulator's gap far too narrow, or closes it. In our test rev-vdW-DF2 gave NiCl₂ 1.0 eV, where HSE06 gave 4.2."]}, "notes": ["This functional's exchange is a GGA's, which makes a magnetic insulator's gap far too narrow, or closes it. In our test rev-vdW-DF2 gave NiCl₂ 1.0 eV, where HSE06 gave 4.2."], "caution": "Some of these results are doubtful; see the notes after them.", "structure": {"cell": {"a": 6.1}, "sites": [["Mn", "4a", 0, 0, 0], ["Ir", "4c", 0.25, 0.25, 0.25], ["Sn", "4b", 0.5, 0.5, 0.5]], "relaxed_in": "vdW-DF3-opt2", "starting_structure": "a calculated one from the Open Quantum Materials Database", "before_relaxation": {"space_group": "F-43m", "cell": {"a": 6.149}, "sites": [["Mn", "4a", 0, 0, 0], ["Ir", "4c", 0.25, 0.25, 0.25], ["Sn", "4b", 0.5, 0.5, 0.5]]}}, "values": {"volume_Å3_per_atom": 18.92, "density_g_per_cm3": 10.7, "formation_energy_eV_per_atom": -0.063, "band_gap_eV": 0.0, "magnetic_order": "antiferromagnetic", "net_spin_moment_μB_per_formula_unit": 0.0, "largest_atomic_spin_moment_μB": 3.43}, "notes_on_the_results": {"notes": ["Relaxed MnIrSn: space group F-43m, 3 atoms in the primitive cell, 18.92 Å³ per atom, 10.70 g/cm³", "Neighbours: Mn has 4 Ir at 2.64 Å and 6 Sn at 3.05 Å. Ir has 4 Sn at 2.64 Å and 4 Mn at 2.64 Å. Sn has 4 Ir at 2.64 Å and 6 Mn at 3.05 Å.", "Formation energy: −0.063 eV per atom, from antiferromagnetic fcc Mn (space group Fm-3m, not its usual form), fcc Ir (space group Fm-3m) and white Sn (space group I4_1/amd; vdW-DF3-opt2 puts this form 13 meV per atom lower than grey Sn).", "Magnetism: antiferromagnetic, with no net moment. Spins are opposed in half of the Mn–Mn pairs at 4.31 Å and in all at 6.10 Å. The spins form alternating (111) layers, 3.5 Å apart. The moments within atomic spheres, whose radii are about 0.4 of each atom's shortest bond and so grow with it, are Mn ±3.43, Ir ±0.04 μB.", "This is the lowest state found from six collinear starts. On the structure relaxed from parallel spins, rougher runs with fewer k-points give the states these energies in meV per Mn, by the share of Mn–Mn pairs that are opposed: 2/3 at 4.32 Å and none at 6.12 Å, −158; 2/3 at 4.32 Å and 1/3 at 6.12 Å, −155; this order (half at 4.32 Å and all at 6.12 Å), −153; 7/12 at 4.32 Å and half at 6.12 Å, −136; parallel, 0. With each relaxed and with the full k-points, this state lies 164 meV per Mn below parallel spins. The order that is lowest in the list ends 6.3 meV per Mn above this one. The list leaves out further states, from −102 up.", "This order shifts atoms by up to 0.04 Å, which is averaged out in the structure above.", "Band gap (vdW-DF3-opt2): none, so it is a metal. The density of states at the Fermi level, averaged over about 0.1 eV, is 0.58 per eV per atom."]}, "run_times": {"this_calculation": ["The learned potential PET-OMat, first guess at the structure, which DFT may not use (3 atoms): 10 s on 4 vCPUs (AMD EPYC).", "VASP, vdW-DF3-opt2 single point, 12 runs (spin-polarised): from 25 s (3 atoms, 5×5×5 k-mesh, light settings) to 5.7 min (12 atoms, 128 k-points, light settings) on 16 vCPUs, summing to 29 min.", "The learned potential PET-OMat, finite-difference Hessian to precondition DFT's relaxation, 4 runs: from 9 s to 12 s (both of those: 6 atoms) on 4 vCPUs (AMD EPYC), summing to 42 s.", "VASP, vdW-DF3-opt2 relaxation, 4 runs (spin-polarised): from 1.9 min (3 atoms, 7×7×7 k-mesh, 3 steps) to 6.9 min (6 atoms, 196 k-points, 6 steps) on 16 vCPUs, summing to 17 min.", "VASP, vdW-DF3-opt2 single point with band energies (6 atoms, 500 k-points, bands at 98 k-points, spin-polarised): 5.9 min on 16 vCPUs (Intel Xeon).", "Together these used 14 vCPU-hours."]}}